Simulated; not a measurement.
{"formula": "K4Y3PuSe8", "space_group": "R-3m", "property": "electric field gradients and quadrupole couplings", "method": {"name": "r²SCAN+rVV10", "program": "dft", "known_error": "In our tests on 74 crystals, none a known magnet or with a U, 83 quadrupole couplings lay typically 10% from the measured ones, but small ones can be far off, and in four salts with nearly degenerate d orbitals Fe's Mössbauer splittings were mostly 1.6 to 3 times too large."}, "notes": ["The gradients are for atoms at rest. Vzz is the tensor's principal value of largest size. A coupling is the size of eQVzz/h, for the isotope's tabulated quadrupole moment Q (Stone, IAEA, INDC(NDS)-0833, 2021). A site's number counts its element's sites in the structure's order.", "Spin–orbit coupling is left out, which can move the gradients at and beside Pu. In our tests it moved some heavy elements' by next to nothing, and Bi's in Bi₂Se₃ by over half.", "The remaining notes are on the crystal's structure and ground state.", "A partly filled 5f shell has several states in r²SCAN, and a calculation can end in one that is up to 0.1 eV per atom above the lowest, with another gap and another ranking of the magnetic orders.", "r²SCAN puts the filled 5f levels of plutonium too high and the empty ones too low, so the real gap may be much wider than r²SCAN's.", "With spin–orbit coupling a gap in r²SCAN+rVV10 is usually too narrow, so it needn't be nearer the real one than the gap without.", "r²SCAN+rVV10 can choose the wrong magnetic order, or give one to a crystal that really has none."], "caution": "The crystal's structure or ground state is in some doubt; see the notes after the results.", "structure": {"cell": {"a": 8.417, "c": 22.627}, "sites": [["K", "3a", 0, 0, 0], ["K", "9e", 0.5, 0, 0], ["Y", "9d", 0.5, 0, 0.5], ["Pu", "3b", 0, 0, 0.5], ["Se", "6c", 0, 0, 0.236], ["Se", "18h", 0.1642, 0.8358, 0.0971]], "relaxed_in": "r²SCAN+rVV10", "starting_structure": "a calculated one from the Alexandria database"}, "values": {"sites": {"K1": {"Vzz_1e21_V_per_m2": -1.5, "asymmetry": 0.04, "Vzz_axis": "along c", "isotope": "39K", "quadrupole_coupling_size_MHz": 2.19, "highest_NQR_line_MHz": 1.09}, "K2": {"Vzz_1e21_V_per_m2": -1.32, "asymmetry": 0.03, "Vzz_axis": "along c", "isotope": "39K", "quadrupole_coupling_size_MHz": 1.92, "highest_NQR_line_MHz": 0.961}, "Y": {"Vzz_1e21_V_per_m2": 1.31, "asymmetry": 0.14}, "Pu": {"Vzz_1e21_V_per_m2": null}, "Se1": {"Vzz_1e21_V_per_m2": -0.67, "asymmetry": 0.21}, "Se2": {"Vzz_1e21_V_per_m2": -2.55, "asymmetry": 0.22}}}, "ground_state": {"method": "r²SCAN+rVV10", "program": "dft", "energy_above_hull_meV_per_atom": 1, "magnetic_order": "ferromagnetic", "kind_of_order_is_decided_in_this_method": false}, "notes_on_the_results": {"notes": ["In 10²¹ V/m², Vzz comes out as +10.4 (asymmetry 0.50) at Pu. That isn't given as a value, since the f shell may be partly filled, and this calculation can't be relied on for which of its orbitals are filled.", "The gradients are those of the magnetic state, whose order, uneven filling of the orbitals or slight distortion can give a site a gradient or an asymmetry that the structure's symmetry forbids. Where it makes a site's atoms differ, the largest is given. Vzz runs from −2.55 to −1.28 at Se2. An NQR line leaves out the hyperfine field of that order, which would split it.", "The remaining notes are on the crystal's structure and ground state.", "The ground state's moments on plutonium are the spins alone, without the orbital moments that spin–orbit coupling brings. The real moments on plutonium, and their order, may be quite different, or they may vanish.", "The magnetic order is undecided, since the lowest states are too close to rank with confidence."]}, "run_times": {"this_property": ["r²SCAN+rVV10 single point with electric field gradients (16 atoms, 100 k-points, spin-polarised): 2.5 min on 16 vCPUs (Intel Xeon)."]}}